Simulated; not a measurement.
{"formula": "Ba7SnBi2O2", "space_group": "I4/mmm", "property": "electric field gradients and quadrupole couplings", "method": {"name": "r²SCAN+rVV10", "program": "dft", "known_error": "In our tests on 74 crystals, 83 quadrupole couplings of various elements lay typically 10% from the measured ones, and within 25% four times in five, though small ones can be far off."}, "notes": ["The gradients are for atoms at rest. Vzz is the tensor's principal value of largest size. A coupling is the size of eQVzz/h, for the isotope's tabulated quadrupole moment Q (Stone, IAEA, INDC(NDS)-0833, 2021, and for Bi arXiv:2503.19488). A site's number counts its element's sites in the structure's order. The gradients are calculated with harder PAW data than usual, which can change the gradients at elements other than Bi by about a tenth.", "Spin–orbit coupling is left out, which can move the gradients at and beside Sn and Bi. In our tests it moved some heavy elements' by next to nothing, and Bi's in Bi₂Se₃ by over half.", "The remaining notes are on the crystal's structure and ground state.", "Without spin–orbit coupling, the gap in r²SCAN+rVV10 of a compound of Pb, Bi or Po can be far wider than the real one, as it is in PbTe and Bi₂Te₃."], "structure": {"cell": {"a": 5.357, "c": 29.175}, "sites": [["Ba", "2a", 0, 0, 0], ["Ba", "4e", 0, 0, 0.1987], ["Ba", "8g", 0, 0.5, 0.0937], ["Sn", "2b", 0, 0, 0.5], ["Bi", "4e", 0, 0, 0.3204], ["O", "4e", 0, 0, 0.0955]], "relaxed_in": "r²SCAN+rVV10", "starting_structure": "a calculated one from the Alexandria database"}, "values": {"sites": {"Ba1": {"Vzz_1e21_V_per_m2": -6.18, "asymmetry": 0.0, "isotope": "137Ba", "quadrupole_coupling_size_MHz": 35.3, "highest_NQR_line_MHz": 17.6}, "Ba2": {"Vzz_1e21_V_per_m2": -3.95, "asymmetry": 0.0, "isotope": "137Ba", "quadrupole_coupling_size_MHz": 22.5, "highest_NQR_line_MHz": 11.3}, "Ba3": {"Vzz_1e21_V_per_m2": -14.8, "asymmetry": 0.14, "isotope": "137Ba", "quadrupole_coupling_size_MHz": 84.4, "highest_NQR_line_MHz": 42.3}, "Sn": {"Vzz_1e21_V_per_m2": -0.64, "asymmetry": 0.0}, "Bi": {"Vzz_1e21_V_per_m2": -12.7, "asymmetry": 0.0, "Vzz_axis": "along c (towards a neighbouring Ba)", "isotope": "209Bi", "quadrupole_coupling_size_MHz": 129, "highest_NQR_line_MHz": 21.6}, "O": {"Vzz_1e21_V_per_m2": 2.62, "asymmetry": 0.0, "isotope": "17O", "quadrupole_coupling_size_MHz": 1.62, "highest_NQR_line_MHz": 0.486}}}, "ground_state": {"method": "r²SCAN+rVV10", "program": "dft", "energy_above_hull_meV_per_atom": 6, "magnetic_order": "none"}, "notes_on_the_results": {"notes": ["By Löwdin's projections, Bi's p orbital along the axis of Vzz holds 1.33 electrons, and the two across it 1.31 each on average. These counts move charge from anions to cations, so they compare only between sites with like neighbours, and to about 0.03 electron. In our tests an imbalance of under 0.2 electron followed the gradient poorly."]}, "run_times": {"this_property": ["r²SCAN+rVV10 single point with electric field gradients, 2 runs (12 atoms, 800 eV cutoff): 32 s (243 k-points) and 45 s (576 k-points) on 16 vCPUs (AMD EPYC).", "r²SCAN+rVV10 single point (12 atoms, 243 k-points): 20 s on 16 vCPUs (AMD EPYC).", "Together these used 26 vCPU-minutes."]}}